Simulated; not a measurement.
{"formula": "ZrAgGaAl", "space_group": "Pmmm", "property": "optical response and colour of a metal", "method": {"name": "r²SCAN", "program": "dft", "known_error": "In our tests on 21 metals, its reflectance near 633 nm missed the measured one by 4 percentage points in the median, but by 19 to 28 in copper, TiN and AuAl₂, and in an earlier test by 38 in VN."}, "notes": ["The spectrum is that of independent particles, without local fields or spin–orbit coupling. The free electrons' damping isn't calculated, but taken as 0.1 eV. The transitions between bands are smeared by 0.1 eV, and their lifetimes, which would smooth peaks and dips, are left out.", "A reflectance is a flat surface's at normal incidence, and the colour is that of its mirror reflection in daylight. They and ε are means over polarisations. The film is free-standing and has that mean ε, and the sunlight is AM1.5G. The sphere is far smaller than the wavelength, and a value for a range is a mean over photon energy. The dip is the lowest clear local minimum from 390 to 750 nm, and its place is only rough.", "r²SCAN puts the filled d bands of Ag too high, so any transitions from them begin too low, in a true metal by some tenths of an eV.", "The lowest plasmon is taken as the first energy at which ε₁ rises through zero with an ε₂ under 2, or under 5 if that zero is sharp. The strongest peak of energy loss can lie far higher. Over 8 eV ε₁ often grazes zero, so the plasmon can be many eV wide, and another zero could have counted. Its energy hasn't been tested against measurement."], "values": {"unscreened_plasma_energy_of_free_electrons_eV": 4.92, "least_unscreened_plasma_energy_over_polarisations_eV": 4.38, "polarisation_of_plasmon_and_onset": "along a", "lowest_plasmon_eV": 14.52, "interband_onset_eV": null, "reflectance_percent": {"450 nm": 51, "550 nm": 48, "633 nm": 46, "650 nm": 46}, "permittivity_at_633_nm": {"ε1": 5.9, "ε2": 17}, "dip_in_reflectance": {"wavelength_nm": 650, "reflectance_percent": 46}, "interband_ε2": {"0.5 eV": 25, "0.75 eV": 22, "1 eV": 21, "1.25 eV": 19, "1.5 eV": 17, "2 eV": 16, "3 eV": 15, "5 eV": 9.8}, "colour_CIELAB": {"L*": 75, "a*": -2, "b*": -3, "C*": 3}, "sunlight_absorbed_by_an_opaque_piece_percent": 46, "daylight_through_a_10_nm_film_percent": 24, "width_of_hyperbolic_range_eV": 0.0, "absorption_of_a_small_sphere_in_water_um2_per_um3": {"400 to 700 nm": 14, "700 to 1350 nm": 6.9}, "mean_interband_ε2_from_800_to_2500_nm": 20}, "structure": {"cell": {"a": 3.983, "b": 4.128, "c": 4.27}, "sites": [["Zr", "1a", 0, 0, 0], ["Ag", "1g", 0, 0.5, 0.5], ["Ga", "1f", 0.5, 0.5, 0], ["Al", "1d", 0.5, 0, 0.5]], "relaxed_in": "r²SCAN", "starting_structure": "a calculated one from the Alexandria database"}, "ground_state": {"method": "r²SCAN", "program": "dft", "energy_above_hull_meV_per_atom": 82, "magnetic_order": "none"}, "notes_on_the_results": {"notes": ["The free electrons' plasma energy is 4.92 eV (5.6 along a, 4.7 along b and 4.4 along c). The plasmon is given for light polarised along a, where the crystal conducts best. That polarisation's ε₁ first rises through zero at 1.61 eV, but with an ε₂ of 14 that is too damped to count as a plasmon. The lowest zero that is sharp, or has little loss, is the plasmon at 14.52 eV.", "Up to 8 eV, the mean ε₂ of the transitions between bands has a local peak of 21 at 2.4 eV. For light polarised along a, the ε₂ of the transitions between bands is already over 1 at 0.3 eV, the lowest energy that is looked at, so no onset is given. A clear window, in which it stays under 1 just above the plasmon, is looked for only where the plasmon lies under 5 eV.", "At 633 nm, depending on the polarisation, it reflects 44% along a, 49% along b and 46% along c, a contrast of 5 points.", "The absorption of a small sphere of it in water has no strong, clear peak between 0.5 and 5 eV, but rises to 53 μm² per μm³ by 5 eV. The sphere's plasmon needs ε₁ near −3.5 and a small ε₂.", "From 2.49 eV to 4.66 eV, ε₁ is negative for one polarisation and positive for another, and that is the widest of several such stretches. But to count as hyperbolic it has to be larger in size than ε₂ in both, and no such range is 0.05 eV wide. Within that stretch it comes nearest at 4.06 eV, where ε is 4.2 + 12i along a, 0.95 + 11i along b and −4.1 + 12i along c."]}, "run_times": {"this_property": ["r²SCAN single point with independent-particle optics (4 atoms, 864 k-points, 432-point k-mesh for the optics, 52 bands, k·p interpolation between the k-points): 35 s on 4 vCPUs (AMD EPYC)."]}}